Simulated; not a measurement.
{"formula": "NbCrSi", "space_group": "P-62m", "property": "electric field gradients and quadrupole couplings", "method": {"name": "r²SCAN", "program": "dft", "known_error": "In our tests on 74 crystals, none a known magnet or with a U, 83 quadrupole couplings lay typically 10% from the measured ones, but small ones can be far off, and in four salts with nearly degenerate d orbitals Fe's Mössbauer splittings were mostly 1.6 to 3 times too large."}, "notes": ["The gradients are for atoms at rest. Vzz is the tensor's principal value of largest size. A coupling is the size of eQVzz/h, for the isotope's tabulated quadrupole moment Q (Stone, IAEA, INDC(NDS)-0833, 2021). A site's number counts its element's sites in the structure's order.", "The gradients are those of the magnetic state, whose order, uneven filling of the orbitals or slight distortion can give a site a gradient or an asymmetry that the structure's symmetry forbids. Where it makes a site's atoms differ, the largest is given. An NQR line leaves out the hyperfine field of that order, which would split it.", "The remaining notes are on the crystal's structure and ground state.", "r²SCAN puts the magnetic metals Cr, Fe and Co too low in energy beside many of their compounds, so one that has been made can seem unstable, most of all where that element is among its competing phases.", "r²SCAN can give a metal moments that are too large, or that the real one lacks, and can choose the wrong order."], "caution": "Some of these results are doubtful; see the notes after them.", "values": {"sites": {"Nb": {"Vzz_1e21_V_per_m2": -3.39, "asymmetry": 0.29, "Vzz_axis": "at right angles to c (towards a neighbouring Si)", "isotope": "93Nb", "quadrupole_coupling_size_MHz": 26.2, "highest_NQR_line_MHz": 4.34}, "Cr": {"Vzz_1e21_V_per_m2": -1.74, "asymmetry": 0.24, "isotope": "53Cr", "quadrupole_coupling_size_MHz": 6.33, "highest_NQR_line_MHz": 3.19}, "Si1": {"Vzz_1e21_V_per_m2": -2.38, "asymmetry": 0.0}, "Si2": {"Vzz_1e21_V_per_m2": 0.1, "asymmetry": 0.0}}}, "structure": {"cell": {"a": 6.467, "c": 3.646}, "sites": [["Nb", "3f", 0.4157, 0, 0], ["Cr", "3g", 0.7552, 0, 0.5], ["Si", "1a", 0, 0, 0], ["Si", "2d", "1/3", "2/3", 0.5]], "relaxed_in": "r²SCAN", "starting_structure": "a calculated one from the Materials Project"}, "ground_state": {"method": "r²SCAN", "program": "dft", "energy_above_hull_meV_per_atom": 29, "magnetic_order": "ferromagnetic"}, "notes_on_the_results": {"notes": ["By Löwdin's projections, Nb's d orbitals hold 4.42 electrons, and dxy + dx²−y² − (dxz + dyz)/2 − dz² is −0.02, with z along the axis of Vzz. These counts move charge from anions to cations, so they compare only between sites with like neighbours, and to about 0.03 electron. A positive imbalance makes Vzz more positive, but uneven p orbitals, which aren't counted, often outweigh it.", "At Cr, Si1 and Si2, a coarser mesh of k-points may change the gradient by up to a quarter, or by 0.04 × 10²¹ V/m² where it is small.", "The remaining notes are on the crystal's structure and ground state.", "The crystal lies 29 meV per atom above another structure of this formula, one from our own calculations in space group Pnma."]}, "run_times": {"this_property": ["r²SCAN single point with electric field gradients, 2 runs (9 atoms, spin-polarised): 62 s (1,800 k-points) and 88 s (3,718 k-points) on 16 vCPUs (Intel Xeon).", "r²SCAN single point (9 atoms, 896 k-points, spin-polarised): 87 s on 4 vCPUs (AMD EPYC).", "Together these used 46 vCPU-minutes."]}}